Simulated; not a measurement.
{"material": "amorphous SiO₂/largely crystalline HfO₂ with an oxide layer of 50% Ce and 50% Mg", "family": "dipole layers between amorphous silica and largely crystalline hafnia", "design": {"dopant": "Ce", "codopant": "Mg", "share": 50}, "added_cations_1e14_per_cm2": {"Ce": 3.63, "Mg": 3.63}, "method": "Learned potentials made this structure. NEP89 quenched the two films, and PET-MAD relaxed them, and then, with every mass set to 25 u, melted the middle of the stack at 5000 K, held it at 3200 K for 4.5 ps, cooled it to 1400 K in 9 ps and then to 100 K, and relaxed it. r²SCAN at 500 eV (PAW, Γ point, dipole correction) then relaxed it for up to 12 steps, towards 0.12 eV/Å. Atoms tagged 0 stayed where the potentials put them, and those tagged 2 moved as one body. The undoped stacks' and crystalline oxides' values were calculated beforehand in the DFT code, with the same PAW files. A threshold shift is the vacuum step of a blank, which is the same stack with a layer of HfO₂, less this stack's.", "check_against_measurements": "This method missed its check: for six elements, differences between mean shifts were 0.32 V off, where 0.25 was allowed and predicting no change gives 0.44. That supports a large change's direction, and not its size. The other quantities are unchecked. No measured shift was compared for Ce.", "limits": "There is no silicon channel, gate metal or fixed charge, and the layer was put at the interface by hand. The potentials have no explicit long-range electrostatics. PET-MAD's energies favour large dipoles more than r²SCAN's do, so it probably exaggerates differences between layers. The slab's free faces can set its gap. The melt's height is fixed by an assumed volume for each oxide, which the added thickness mostly repeats.", "note": "This is one small glass. Its step scatters from glass to glass by 0.6 to 1.2 V, depending on the layer, so only the mean of many is a prediction. A state's shares are as the DFT code divides it among the atoms, and another division would give other shares.", "zero_of_the_shifts": "The blank only adds HfO₂ to HfO₂, which should shift nothing, yet its vacuum step lies 0.26 ± 0.05 V from that of the stack with no layer, for an unknown cause. So the zero of these shifts is unsure by about that much, and those from the blank were mostly more negative than the measured ones.", "threshold_shift_of_all_cells_V": {"mean": -0.422, "standard_error": 0.064, "cells": 125, "mean_from_the_stack_with_no_layer": -0.147}, "r2SCAN": {"vacuum_step_hafnia_less_silica_eV": -0.861, "slab_gap_eV": 1.398, "highest_filled_state_shares": {"O": 0.94, "Si": 0.01, "Hf": 0.03, "Mg": 0.02, "Ce": 0.0}, "lowest_empty_state_shares": {"O": 0.03, "Si": 0.0, "Hf": 0.0, "Mg": 0.0, "Ce": 0.97}, "threshold_shift_V": -0.698, "largest_force_left_eV_per_angstrom": 0.065, "dopants": {"Ce": {"effective_coordination_number": 4.49, "oxygen_bond_angstrom": 2.204, "share_of_its_oxygens_on_Si": 0.39, "share_of_its_oxygens_on_Hf": 0.5}, "Mg": {"effective_coordination_number": 3.8, "oxygen_bond_angstrom": 1.99, "share_of_its_oxygens_on_Si": 0.81, "share_of_its_oxygens_on_Hf": 0.19}}, "Si_O_Si_bridges": 39, "oxygens_on_one_Si": 18, "O_O_bonds": 0}, "structure_from_the_learned_potentials": {"cell_angstrom": [10.5, 10.5, 29.0], "elements": "O O Si O O O O Si Si O O Si O O O Si O O Si Si Si O O Si O O O Si O O Si Si O O O O O Si Si O O O Si Si O O Si O O Si O O O O O O O O O Si O Si Si O O O O Si Si O O Si O Hf O Hf O Hf Hf O O Hf Hf O O O O Hf O O O O O O O Hf O Hf O Hf O Hf O O Hf O O Hf O O O Hf O Hf O O O O O Hf O O O Hf O O O O Hf Hf O Hf Hf Hf O O O Hf O O O O O Hf Mg O Ce O Ce O O Mg O O O Mg Mg O O O O Ce O Ce", "tags": "01110100010100111001001000001100110001001010111011101010000110101111011111221112112122221122211211111212211122222222111112111212122112122221122211111111111111111111", "positions_angstrom": [[2.293, 9.936, 7.323], [6.818, 8.294, 10.132], [4.12, 7.855, 11.257], [2.999, 4.872, 11.378], [10.026, 10.475, 7.529], [8.932, 7.953, 13.773], [7.614, 9.796, 6.22], [3.198, 8.731, 6.729], [0.568, 2.601, 8.796], [2.729, 6.146, 15.358], [9.346, 1.275, 5.432], [1.973, 7.524, 15.768], [1.461, 1.271, 8.804], [9.196, 4.045, 5.563], [8.133, 4.995, 14.597], [6.446, 6.671, 9.891], [9.515, 8.595, 16.259], [6.15, 9.936, 8.375], [1.002, 10.329, 8.223], [9.173, 3.893, 13.998], [3.392, 6.002, 7.605], [3.493, 7.612, 7.882], [4.736, 8.018, 12.707], [0.441, 7.893, 5.929], [5.853, 1.203, 6.414], [0.282, 7.858, 7.57], [1.754, 5.787, 7.672], [6.083, 5.442, 6.871], [0.97, 7.878, 14.544], [5.986, 0.46, 10.842], [0.398, 6.431, 8.381], [9.341, 2.633, 6.352], [4.356, 9.147, 10.246], [4.32, 2.754, 10.57], [2.081, 8.043, 5.657], [0.166, 2.857, 7.254], [4.703, 9.292, 6.247], [3.299, 4.138, 9.991], [6.062, 10.117, 6.759], [10.09, 9.16, 5.348], [1.701, 2.718, 12.646], [6.029, 2.026, 8.874], [6.763, 4.9, 15.501], [9.2, 10.286, 6.123], [0.944, 9.417, 9.585], [1.845, 3.402, 9.606], [1.465, 9.173, 11.111], [9.614, 5.577, 7.785], [9.175, 3.895, 12.276], [5.893, 2.03, 10.431], [9.779, 2.836, 9.81], [6.267, 6.156, 8.314], [7.237, 2.718, 11.041], [4.55, 5.86, 6.404], [2.475, 7.902, 11.271], [10.116, 6.56, 5.417], [7.469, 5.895, 6.098], [5.995, 3.833, 6.875], [8.076, 2.392, 7.332], [5.863, 9.589, 9.913], [2.938, 8.796, 16.108], [9.087, 5.544, 6.208], [8.874, 2.632, 11.212], [3.85, 4.76, 8.575], [0.238, 8.87, 12.195], [8.566, 10.412, 14.751], [4.894, 6.607, 10.485], [10.466, 7.672, 13.292], [6.465, 2.39, 7.357], [7.572, 5.865, 10.648], [0.291, 6.388, 9.932], [8.448, 8.816, 15.087], [6.26, 7.113, 19.643], [8.038, 0.709, 19.393], [4.623, 0.497, 21.643], [8.115, 1.759, 23.222], [6.501, 5.693, 16.894], [1.197, 5.838, 19.535], [2.802, 3.233, 18.145], [6.361, 2.91, 23.651], [2.876, 1.842, 19.66], [7.576, 1.327, 15.86], [9.861, 4.345, 22.12], [7.592, 10.343, 17.526], [4.622, 5.747, 21.637], [9.868, 0.468, 23.596], [1.111, 0.502, 21.638], [4.617, 7.006, 23.219], [2.782, 7.131, 19.663], [6.282, 4.648, 19.918], [9.87, 8.16, 23.649], [8.118, 8.475, 21.836], [4.619, 8.474, 21.83], [8.271, 4.569, 18.243], [4.456, 9.995, 17.911], [4.615, 1.759, 23.222], [6.471, 1.997, 19.62], [4.567, 5.985, 19.507], [9.717, 9.82, 19.761], [6.368, 3.529, 18.165], [6.375, 9.927, 19.921], [1.112, 1.76, 23.221], [10.09, 7.033, 19.547], [1.112, 3.226, 21.829], [1.114, 7.01, 23.216], [2.923, 9.85, 19.998], [6.607, 3.331, 16.011], [9.915, 3.313, 18.44], [6.371, 0.469, 23.594], [4.614, 3.221, 21.827], [2.864, 5.717, 23.581], [9.867, 9.597, 22.122], [8.11, 5.752, 21.639], [2.863, 4.34, 22.117], [8.112, 3.225, 21.831], [1.106, 5.75, 21.636], [4.713, 2.086, 17.903], [9.782, 1.851, 19.812], [2.987, 2.751, 16.146], [10.084, 8.499, 18.125], [2.878, 4.557, 19.989], [2.865, 8.157, 23.647], [8.271, 2.163, 17.68], [4.701, 0.776, 19.521], [9.988, 4.557, 20.06], [6.365, 5.717, 23.595], [5.724, 0.816, 15.361], [6.365, 8.159, 23.652], [2.903, 8.654, 18.26], [6.37, 9.592, 22.125], [8.123, 0.502, 21.64], [1.096, 0.735, 19.521], [8.084, 6.082, 19.534], [6.363, 4.344, 22.121], [8.204, 7.631, 18.213], [9.862, 2.911, 23.649], [2.865, 0.468, 23.589], [8.116, 7.007, 23.223], [2.864, 2.909, 23.647], [1.191, 9.822, 18.089], [4.42, 7.258, 17.771], [1.117, 8.477, 21.825], [9.861, 5.718, 23.591], [2.868, 9.593, 22.122], [5.935, 7.349, 13.941], [4.428, 4.606, 17.95], [0.306, 0.855, 13.474], [1.708, 0.581, 14.75], [6.349, 8.48, 17.777], [1.012, 2.054, 17.969], [1.292, 7.353, 17.342], [4.428, 5.817, 16.32], [9.443, 1.286, 11.861], [6.918, 8.325, 15.378], [0.188, 4.172, 14.465], [2.485, 1.801, 11.079], [9.418, 5.776, 11.116], [1.113, 4.546, 18.006], [1.953, 0.105, 11.691], [8.805, 2.414, 14.535], [5.55, 5.541, 14.616], [3.738, 0.859, 15.948], [0.126, 6.211, 12.665], [1.888, 4.69, 13.315]]}, "structure_after_r2SCAN": {"cell_angstrom": [10.5, 10.5, 29.0], "elements": "O O Si O O O O Si Si O O Si O O O Si O O Si Si Si O O Si O O O Si O O Si Si O O O O O Si Si O O O Si Si O O Si O O Si O O O O O O O O O Si O Si Si O O O O Si Si O O Si O Hf O Hf O Hf Hf O O Hf Hf O O O O Hf O O O O O O O Hf O Hf O Hf O Hf O O Hf O O Hf O O O Hf O Hf O O O O O Hf O O O Hf O O O O Hf Hf O Hf Hf Hf O O O Hf O O O O O Hf Mg O Ce O Ce O O Mg O O O Mg Mg O O O O Ce O Ce", "tags": "01110100010100111001001000001100110001001010111011101010000110101111011111221112112122221122211211111212211122222222111112111212122112122221122211111111111111111111", "positions_angstrom": [[2.293, 9.936, 7.323], [6.798, 8.277, 10.138], [4.092, 7.835, 11.18], [3.02, 4.809, 11.367], [10.026, 10.475, 7.529], [8.848, 7.668, 13.422], [7.614, 9.796, 6.22], [3.198, 8.731, 6.729], [0.568, 2.601, 8.796], [2.68, 5.946, 14.971], [9.346, 1.275, 5.432], [1.935, 7.334, 15.395], [1.461, 1.271, 8.804], [9.196, 4.045, 5.563], [8.128, 4.815, 14.271], [6.438, 6.658, 9.884], [9.508, 8.534, 15.803], [6.15, 9.936, 8.375], [1.002, 10.329, 8.223], [9.214, 3.714, 13.805], [3.392, 6.002, 7.605], [3.493, 7.612, 7.882], [4.699, 8.054, 12.62], [0.441, 7.893, 5.929], [5.853, 1.203, 6.414], [0.282, 7.858, 7.57], [1.754, 5.787, 7.672], [6.083, 5.442, 6.871], [0.91, 7.724, 14.235], [5.924, 0.426, 10.838], [0.398, 6.431, 8.381], [9.341, 2.633, 6.352], [4.318, 9.117, 10.155], [4.27, 2.687, 10.522], [2.081, 8.043, 5.657], [0.166, 2.857, 7.254], [4.703, 9.292, 6.247], [3.287, 4.093, 9.971], [6.062, 10.117, 6.759], [10.09, 9.16, 5.348], [1.599, 2.504, 12.482], [6.029, 2.026, 8.874], [6.701, 4.685, 15.048], [9.2, 10.286, 6.123], [0.931, 9.374, 9.52], [1.813, 3.422, 9.569], [1.438, 9.037, 11.013], [9.614, 5.577, 7.785], [9.254, 3.714, 12.118], [5.849, 1.991, 10.422], [9.736, 2.808, 9.724], [6.267, 6.156, 8.314], [7.199, 2.669, 11.034], [4.55, 5.86, 6.404], [2.461, 7.79, 11.151], [10.116, 6.56, 5.417], [7.469, 5.895, 6.098], [5.995, 3.833, 6.875], [8.076, 2.392, 7.332], [5.839, 9.567, 9.898], [2.92, 8.581, 15.678], [9.087, 5.544, 6.208], [8.836, 2.48, 11.089], [3.85, 4.76, 8.575], [0.155, 8.679, 11.977], [8.446, 10.205, 14.238], [4.888, 6.581, 10.456], [10.414, 7.429, 13.017], [6.465, 2.39, 7.357], [7.53, 5.844, 10.687], [0.263, 6.4, 9.923], [8.385, 8.631, 14.675], [6.225, 6.928, 19.137], [7.984, 0.559, 18.883], [4.573, 0.307, 21.096], [8.065, 1.569, 22.675], [6.415, 5.463, 16.438], [1.147, 5.664, 18.992], [2.735, 3.078, 17.583], [6.311, 2.72, 23.104], [2.82, 1.678, 19.09], [7.474, 1.099, 15.402], [9.811, 4.154, 21.573], [7.539, 10.17, 17.007], [4.572, 5.557, 21.091], [9.818, 0.278, 23.049], [1.061, 0.312, 21.092], [4.567, 6.816, 22.672], [2.743, 6.95, 19.196], [6.237, 4.463, 19.372], [9.82, 7.97, 23.102], [8.068, 8.285, 21.289], [4.569, 8.284, 21.284], [8.234, 4.38, 17.686], [4.404, 9.828, 17.402], [4.565, 1.569, 22.675], [6.396, 1.819, 19.111], [4.517, 5.791, 18.99], [9.644, 9.647, 19.237], [6.302, 3.337, 17.645], [6.328, 9.738, 19.372], [1.062, 1.57, 22.674], [10.026, 6.851, 19.078], [1.062, 3.036, 21.283], [1.064, 6.82, 22.669], [2.892, 9.697, 19.48], [6.526, 3.111, 15.499], [9.867, 3.138, 17.879], [6.321, 0.279, 23.047], [4.564, 3.031, 21.28], [2.814, 5.527, 23.034], [9.817, 9.406, 21.576], [8.06, 5.562, 21.092], [2.813, 4.15, 21.57], [8.062, 3.035, 21.285], [1.056, 5.56, 21.089], [4.648, 1.906, 17.348], [9.745, 1.68, 19.259], [2.97, 2.659, 15.524], [10.022, 8.318, 17.673], [2.815, 4.37, 19.432], [2.815, 7.967, 23.1], [8.179, 1.984, 17.194], [4.638, 0.615, 18.992], [9.949, 4.364, 19.498], [6.315, 5.527, 23.048], [5.642, 0.612, 14.823], [6.315, 7.969, 23.106], [2.867, 8.48, 17.817], [6.32, 9.402, 21.578], [8.073, 0.312, 21.094], [1.046, 0.58, 18.98], [8.047, 5.879, 18.989], [6.313, 4.154, 21.575], [8.17, 7.403, 17.656], [9.812, 2.721, 23.102], [2.815, 0.278, 23.043], [8.066, 6.817, 22.676], [2.814, 2.718, 23.1], [1.151, 9.623, 17.608], [4.378, 7.082, 17.3], [1.067, 8.286, 21.278], [9.811, 5.528, 23.044], [2.818, 9.402, 21.575], [6.076, 7.124, 13.472], [4.357, 4.425, 17.424], [0.187, 0.622, 13.263], [1.572, 0.345, 14.579], [6.287, 8.317, 17.347], [0.97, 1.862, 17.393], [1.247, 7.14, 16.936], [4.437, 5.684, 15.849], [9.358, 1.065, 11.588], [6.882, 8.113, 15.002], [0.163, 4.011, 14.426], [2.442, 1.632, 10.927], [9.402, 5.562, 10.983], [1.061, 4.37, 17.452], [1.932, -0.055, 11.642], [8.848, 2.202, 14.246], [5.538, 5.344, 14.119], [3.658, 0.672, 15.425], [0.154, 5.942, 12.507], [1.916, 4.415, 13.278]]}, "run_times": ["melt and quench of 2 cells with the learned potential PET-MAD, 64 runs (164 atoms): 2,116 to 5,305 s each on 4 vCPUs (AMD EPYC, Intel Xeon).", "r²SCAN relaxation, 128 runs (164 atoms): 418 to 20,547 s each on 16 vCPUs (AMD EPYC, Intel Xeon).", "HSE06 single point, 4 runs (164 atoms): 503 to 865 s each on 16 vCPUs (AMD EPYC, Intel Xeon)."]}